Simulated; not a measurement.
{"formula": "Zn4B2S6O25", "space_group": "P-3", "property": "relaxed structure and formation energy", "method": {"name": "r²SCAN", "program": "dft", "known_error": "On oxides and halides in our tests, it missed measured formation enthalpies by 0.07 eV per atom and volumes by 1% on average. Its competing phases and elements may have used any of our builds. Put on one zero, their energies agreed within 0.13 meV per atom in nine of ten, but about one magnetic run in fifty ended in another state."}, "notes": ["A learned potential took the relaxation's first steps, and DFT finished it. No distortion of lower symmetry was looked for, except any that an order of spins or orbitals brings, so the crystal may be unstable against one.", "The hull is built from a list of measured and predicted phases of these elements, in the same method. Most of those were relaxed by a learned potential and then loosely by DFT, which in a few left the potential's cell as it was.", "A label such as Zn1 counts that element's sites, in the structure's order.", "Our list of phases has no other structure of this formula, so none was compared.", "The gap in r²SCAN is typically 20 to 30% too narrow, by our tests."], "values": {"formation_energy_eV_per_atom": -1.643, "energy_above_hull_meV_per_atom": 0, "cohesive_energy_eV_per_atom": 4.53, "band_gap_eV": 5.62, "gap_is_direct": true, "least_direct_gap_eV": 5.62, "density_g_per_cm3": 3.49, "volume_Å3_per_atom": 11.25, "magnetic_order": "none", "dimensions_of_bonding": 3, "is_polar": false, "nearest_neighbours_Å": {"B–O": 1.35, "S–O": 1.45, "Zn–O": 2.01}, "neighbours": {"Zn1 and Zn2": "6 O at 2.01 to 2.17 Å [ZnO₆ octahedron, angles 75 to 98°]", "B": "4 O (1 at 1.35 and 3 at 1.50 Å)", "S": "4 O at 1.45 to 1.51 Å", "O1": "2 B at 1.35 Å (180° apart)", "O2": "1 B at 1.50 Å and 1 S at 1.51 Å (B–O–S 129°)", "O3": "1 S at 1.49 Å and 2 Zn at 2.16 and 2.17 Å", "O4 and O5": "1 S at 1.45 to 1.46 Å and 1 Zn at 2.01 to 2.03 Å (S–O–Zn 140 to 145°)"}, "shortest_distances_of_other_pairs_Å": {"Zn–Zn": 3.06}, "lowest_mixture_of_other_formulas": [{"formula": "ZnS2O7", "space_group": "P-1", "share_of_atoms": 0.54, "formation_energy_eV_per_atom": -1.439, "structure_is_by_analogy": true}, {"formula": "ZnSO4", "space_group": "Cmcm", "share_of_atoms": 0.324, "formation_energy_eV_per_atom": -1.568, "structure_is_by_analogy": true}, {"formula": "B2O3", "space_group": "P3_121", "share_of_atoms": 0.135, "formation_energy_eV_per_atom": -2.544, "structure_is_from": "the Materials Project"}], "energy_above_that_mixture_meV_per_atom": -13}, "structure": {"cell": {"a": 8.004, "c": 7.501}, "sites": [["Zn", "2d", "1/3", "2/3", 0.0418], ["Zn", "2d", "1/3", "2/3", 0.4501], ["B", "2c", 0, 0, 0.1797], ["S", "6g", 0.0402, 0.3514, 0.7479], ["O", "1a", 0, 0, 0], ["O", "6g", 0.0596, 0.8664, 0.2613], ["O", "6g", 0.1187, 0.6035, 0.2466], ["O", "6g", 0.1571, 0.4187, 0.9096], ["O", "6g", 0.1524, 0.4268, 0.5854]], "relaxed_in": "r²SCAN", "before_relaxation": {"source": "a calculated one from the Open Quantum Materials Database", "space_group": "P-3", "cell": {"a": 7.926, "c": 7.459}, "sites": [["Zn", "2d", "1/3", "2/3", 0.0425], ["Zn", "2d", "1/3", "2/3", 0.4514], ["B", "2c", 0, 0, 0.1807], ["S", "6g", 0.0408, 0.3504, 0.7478], ["O", "1a", 0, 0, 0], ["O", "6g", 0.0685, 0.8707, 0.2619], ["O", "6g", 0.1135, 0.5942, 0.2488], ["O", "6g", 0.1567, 0.4138, 0.9124], ["O", "6g", 0.1569, 0.4208, 0.5849]]}}, "notes_on_the_results": {"notes": ["Through its 6 O, each Zn shares a face with 1 Zn, and corners with 6 S. Through its 4 O, B shares corners with 1 B (B–O–B 180°) and 3 S. Through its 4 O, S shares corners with 4 Zn and 1 B.", "The formation energy is relative to hcp Zn, α-rhombohedral B, orthorhombic S₈ and O₂ molecules.", "The ZnSO₄ in the mixture lies 2 meV per atom below a measured form, which is in space group Pnma (COD 9009831).", "The relaxed crystal is itself among the listed phases, one from OQMD.", "No moments survive from a start with parallel spins.", "The band gap is direct, at Γ."]}, "run_times": {"relaxation_and_ground_state": ["The learned potential PET-MAD, first guess at the structure, which DFT may not use (37 atoms): 14 s on 4 vCPUs (AMD EPYC).", "r²SCAN single point, 2 runs (37 atoms): 9 s (5×5×5 k-mesh) and 12 s (3×3×3 k-mesh, spin-polarised) on 16 vCPUs (AMD EPYC).", "r²SCAN relaxation (37 atoms, 3×3×3 k-mesh, 7 steps): 15 s on 16 vCPUs (AMD EPYC).", "r²SCAN single point with band energies (37 atoms, 3×3×3 k-mesh, bands at 50 k-points): 13 s on 16 vCPUs (AMD EPYC).", "r²SCAN single point with band energies (37 atoms, 3×3×3 k-mesh, bands at 4 k-points): 18 s on 4 vCPUs (AMD EPYC).", "Together these used 15 vCPU-minutes."]}}